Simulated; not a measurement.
{"formula": "Nb3Te4Se2", "space_group": "P3m1", "property": "altermagnetism and spin splitting", "method": {"name": "r²SCAN+rVV10", "program": "dft", "known_error": "Its classing of a given order agreed with a second analysis for all 137 antiferromagnets in our tests, so it is as sure as the calculated order and structure."}, "notes": ["The values leave out spin–orbit coupling.", "The remaining notes are on the crystal's structure and ground state.", "r²SCAN+rVV10 can give a metal moments that are too large, or that the real one lacks, and can choose the wrong order."], "caution": "The crystal's structure or ground state is in some doubt; see the notes after the results.", "structure": {"cell": {"a": 3.614, "c": 21.232}, "sites": [["Nb", "1a", 0, 0, 0], ["Nb", "1a", 0, 0, 0.3475], ["Nb", "1b", "1/3", "2/3", 0.6655], ["Te", "1a", 0, 0, 0.578], ["Te", "1a", 0, 0, 0.7529], ["Te", "1b", "1/3", "2/3", 0.0876], ["Te", "1b", "1/3", "2/3", 0.9126], ["Se", "1b", "1/3", "2/3", 0.2709], ["Se", "1b", "1/3", "2/3", 0.4241]], "relaxed_in": "r²SCAN+rVV10", "starting_structure": "a calculated one from the Alexandria database"}, "values": {"is_altermagnet": false, "largest_spin_moment_within_a_sphere_μB": 0.58}, "ground_state": {"method": "r²SCAN+rVV10", "program": "dft", "energy_above_hull_meV_per_atom": 42, "magnetic_order": "antiferromagnetic", "kind_of_order_is_decided_in_this_method": false}, "notes_on_the_results": {"notes": ["In the calculated order, spins are parallel out to 7.23 Å, and opposed in all of the Nb1–Nb2 pairs at 7.38 Å and in none of the Nb1–Nb3 pairs at 7.40 Å. An element's sites are numbered as they come in the structure. The real crystal's pattern can be another.", "It isn't an altermagnet, since a translation takes one spin's atoms to the other's, which makes the two spins' bands the same at every k-point. None of the orders that were searched is one.", "The remaining notes are on the crystal's structure and ground state.", "The magnetic order is undecided, since the lowest states are too close to rank with confidence."]}}